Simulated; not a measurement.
{"material": "amorphous Si₄₈Se₅₂", "family": "infrared chalcogenide glasses", "design": {"base": "Se", "second": "Si", "second_percent": 48, "third": null, "third_percent": 0, "fourth": null, "fourth_percent": 0}, "nominal_atomic_percent": {"Se": 52.0, "Si": 48.0}, "method": "One cell of this glass, which learned potentials quenched from the melt and DFT then relaxed. One cell's values scatter about the glass's. The melts were cooled under a load, which was chosen to bring six trial glasses near their measured densities. So fast a quench leaves more disorder than a real glass has, and the composition may really crystallise or unmix. VASP then calculated the cells in r²SCAN+rVV10 at one k-point, without spin. A cell counts as relaxed if no force is over 0.15 eV/Å. A learned potential proposes how the ions follow a strain or a field, and directions in which it slides are pinned. That can leave one cell's modulus a fifth too high. The moduli are Voigt's averages, an upper bound. Neighbours are counted within 0.4 Å of the sum of their covalent radii but not across four-membered rings, and their means are over the atoms. The mean bond length averages each kind of bond's median. The formation energy is from the elements' crystals and molecules, whose runs had their own cutoff and k-meshes, with no correction. The electrons' responses are plain r²SCAN's. The spectrum is of independent electrons on a finer mesh, with the empty bands raised by HSE06's shift. Tauc's line is fitted where α is 100,000 to 400,000 per cm. The index is at 1550 nm, from that spectrum alone. The index leaves out the defects' absorption, below the Tauc gap or under 0.25 eV in r²SCAN. A nearly gapless cell's index can be a fifth from the others'.", "check_against_measurements": {"summary": "Against measurements on chalcogenide films and glasses, this method's mean error, and its root-mean-square error in a change, were: density 3% low and 4% (32 cases, and 1 with no value); Young's modulus 14% low and 20% (32 cases); index 7% high and 11% (18 cases); dielectric constant κ 4% high and 24% (8 cases, and 2 with no value); Tauc gap 22% low and 29% (27 cases). Over amorphous materials of all sorts, they were 1% high and 2% for 50 bond lengths, and 1% high and 13% for 53 coordination numbers. Between like materials the Tauc gap did no better than predicting no change. There were too few cases to judge dielectric constant κ. No formation energy or thermal conductivity was compared.", "properties": {"density": {"bar": "met", "least_change_taken_as_resolved": "10%"}, "Young's modulus": {"bar": "missed, with an error in a change of 20%, against a bar of 13% and 44% for predicting no change", "least_change_taken_as_resolved": "22%"}, "refractive index": {"bar": "missed, with an error in a change of 11%, against a bar of 3.5% and 22% for predicting no change", "least_change_taken_as_resolved": "13%"}, "mean bond length": {"bar": "missed, with an error in a change of 2.7% among films, against a bar of 2% and 22% for predicting no change", "least_change_taken_as_resolved": "4%"}, "mean coordination number": {"bar": "missed, with an error in a change of 13% (15% among films), against a bar of 10% and 69% for predicting no change", "least_change_taken_as_resolved": "17%"}}, "failed": {"Tauc gap, between like materials": "an error in a change of 29%, against a bar of 9% and 24% for predicting no change"}}, "atoms_in_the_cell": {"Se": 52, "Si": 48}, "density_g_per_cm3": 3.101, "youngs_modulus_gpa": 24.464, "mean_coordination": 2.96, "mean_bond_length_angstrom": 2.317, "formation_energy_ev_per_atom": -0.254, "static_dielectric_constant": 8.702, "refractive_index": 2.389, "tauc_gap_ev": 2.09, "bulk_modulus_gpa": 15.706, "shear_modulus_gpa": 9.861, "electronic_dielectric_constant": 6.59, "hse06_gap_between_levels_at_gamma_ev": 1.184, "failures": [], "structure_from_the_learned_potential": {"cubic_cell_side_angstrom": 14.22, "positions_angstrom": {"Se": [[5.802, 4.006, 11.238], [13.091, 11.798, 1.127], [7.578, 11.293, 10.844], [11.48, 9.691, 4.996], [9.397, 12.098, 6.868], [3.834, 2.24, 7.588], [5.258, 5.666, 1.183], [13.771, 11.537, 9.254], [8.144, 4.763, 13.889], [10.655, 9.331, 9.13], [7.748, 12.326, 14.181], [10.122, 5.519, 6.464], [9.003, 0.39, 9.819], [6.982, 9.177, 6.162], [11.767, 2.96, 8.569], [12.713, 0.581, 10.755], [13.323, 0.019, 6.93], [4.076, 12.809, 0.748], [5.185, 14.111, 9.958], [13.352, 2.836, 14.077], [2.076, 9.685, 6.179], [3.466, 6.083, 9.185], [2.747, 1.515, 4.024], [4.872, 9.41, 1.548], [9.694, 1.61, 6.269], [9.297, 7.171, 3.379], [14.083, 8.539, 10.889], [4.991, 7.53, 12.438], [4.743, 9.638, 9.363], [1.911, 14.038, 12.062], [2.564, 10.207, 12.866], [9.767, 1.424, 13.34], [3.569, 2.004, 0.052], [1.638, 4.923, 2.059], [12.881, 2.97, 4.827], [2.577, 4.966, 12.566], [4.54, 12.281, 4.533], [1.663, 10.391, 2.514], [9.862, 7.631, 12.318], [0.753, 0.105, 1.56], [13.35, 6.174, 13.44], [8.063, 3.827, 3.334], [6.211, 5.72, 5.438], [6.065, 0.91, 2.445], [13.008, 6.469, 4.338], [2.59, 12.814, 7.697], [2.377, 6.034, 5.669], [11.24, 13.256, 4.079], [8.158, 11.052, 3.55], [7.243, 7.207, 9.426], [11.05, 4.238, 11.487], [7.845, 3.474, 8.662]], "Si": [[13.204, 0.567, 0.12], [3.084, 8.57, 2.756], [7.222, 13.208, 9.557], [4.065, 2.193, 2.261], [4.178, 4.839, 4.842], [11.983, 8.469, 1.291], [11.13, 11.013, 12.229], [12.492, 13.387, 8.961], [10.243, 4.898, 0.594], [0.351, 9.582, 12.903], [4.39, 0.013, 7.75], [9.806, 3.604, 7.579], [8.014, 12.863, 2.172], [9.803, 11.151, 10.314], [3.725, 11.273, 6.414], [5.697, 10.554, 7.47], [10.043, 12.074, 14.117], [3.326, 8.074, 5.107], [3.864, 4.523, 2.546], [9.972, 5.005, 2.921], [1.975, 7.08, 1.304], [11.175, 3.198, 13.536], [2.455, 0.032, 0.038], [11.229, 6.852, 13.999], [12.051, 1.848, 6.618], [7.535, 5.133, 10.262], [3.142, 10.739, 0.805], [11.12, 10.647, 1.386], [13.892, 13.682, 12.378], [7.191, 12.387, 7.408], [9.796, 0.133, 2.674], [11.491, 4.827, 4.714], [4.321, 2.55, 5.387], [10.467, 11.149, 3.558], [10.199, 12.909, 8.877], [5.828, 13.586, 5.949], [5.098, 7.526, 8.588], [3.638, 6.455, 13.961], [11.459, 7.944, 3.498], [10.892, 0.033, 0.541], [9.16, 5.458, 11.965], [12.405, 10.015, 10.431], [14.158, 7.984, 0.404], [4.277, 5.701, 11.277], [8.585, 1.759, 4.109], [5.33, 7.64, 6.257], [6.327, 1.287, 4.701], [13.24, 11.528, 13.049]]}}, "structure_relaxed_by_dft": {"cubic_cell_side_angstrom": 14.295, "positions_angstrom": {"Se": [[5.779, 4.106, 11.289], [13.214, 11.793, 1.116], [7.688, 11.331, 10.875], [11.641, 9.638, 4.972], [9.515, 12.191, 6.947], [3.972, 2.232, 7.624], [5.24, 5.849, 1.276], [13.887, 11.668, 9.33], [8.146, 4.779, 13.946], [10.786, 9.445, 9.171], [7.873, 12.35, 14.279], [10.124, 5.465, 6.367], [9.031, 0.39, 9.84], [7.074, 9.221, 6.217], [11.777, 2.974, 8.559], [12.735, 0.615, 10.87], [13.361, 0.032, 7.016], [3.993, 12.941, 0.859], [5.22, 14.076, 9.964], [13.359, 2.839, 14.207], [2.196, 9.719, 6.218], [3.485, 6.228, 9.269], [2.743, 1.652, 4.085], [4.844, 9.521, 1.562], [9.66, 1.554, 6.339], [9.385, 7.16, 3.337], [14.295, 8.659, 10.893], [4.979, 7.672, 12.548], [4.825, 9.735, 9.372], [1.789, 14.137, 12.233], [2.53, 10.41, 12.989], [9.821, 1.376, 13.494], [3.389, 2.075, 0.094], [1.623, 5.034, 2.052], [12.847, 2.869, 4.785], [2.612, 5.074, 12.667], [4.635, 12.348, 4.501], [1.657, 10.466, 2.622], [9.927, 7.59, 12.281], [0.651, 0.167, 1.661], [13.399, 6.234, 13.444], [8.13, 3.767, 3.322], [6.315, 5.805, 5.376], [5.951, 1.039, 2.39], [13.089, 6.392, 4.258], [2.639, 12.903, 7.618], [2.512, 6.055, 5.77], [11.37, 13.257, 4.117], [8.32, 11.033, 3.617], [7.254, 7.269, 9.533], [11.016, 4.117, 11.521], [7.836, 3.522, 8.667]], "Si": [[13.2, 0.574, 0.188], [3.086, 8.646, 2.788], [7.292, 13.223, 9.584], [4.01, 2.304, 2.263], [4.28, 4.865, 4.87], [12.035, 8.507, 1.232], [11.184, 10.621, 12.402], [12.561, 13.489, 9.068], [10.261, 4.925, 0.557], [0.346, 9.695, 12.935], [4.475, 14.276, 7.748], [9.807, 3.594, 7.569], [8.064, 12.839, 2.216], [9.971, 11.213, 10.479], [3.823, 11.347, 6.393], [5.786, 10.641, 7.479], [10.143, 12.159, 14.251], [3.412, 8.104, 5.12], [3.846, 4.622, 2.568], [10.012, 4.981, 2.881], [1.947, 7.204, 1.318], [11.189, 3.191, 13.624], [2.351, 0.058, 0.131], [11.263, 6.88, 14.019], [12.037, 1.812, 6.634], [7.547, 5.157, 10.288], [3.09, 10.857, 0.871], [11.23, 10.693, 1.394], [13.844, 13.74, 12.507], [7.297, 12.463, 7.408], [9.846, 0.026, 2.757], [11.545, 4.778, 4.647], [4.426, 2.565, 5.419], [10.603, 11.151, 3.577], [10.282, 12.967, 9.007], [5.917, 13.639, 5.936], [5.15, 7.606, 8.604], [3.631, 6.593, 14.07], [11.568, 7.927, 3.445], [10.938, 0.032, 0.666], [9.179, 5.425, 12.002], [12.539, 10.102, 10.499], [14.205, 8.057, 0.33], [4.294, 5.848, 11.366], [8.662, 1.701, 4.125], [5.412, 7.689, 6.258], [6.359, 1.268, 4.644], [13.203, 11.557, 13.065]]}}, "run_times": ["melt and quench on a learned NEP in LAMMPS, and an anneal on PET-MAD-S 1.6, 6 runs (100 atoms): 941 to 1,839 s each on 4 vCPUs (AMD EPYC, Intel Xeon).", "r²SCAN+rVV10 relaxation in VASP, 6 runs (100 atoms): 379 to 1,039 s each on 16 vCPUs (AMD EPYC, Intel Xeon).", "r²SCAN response to a field in VASP, 4 runs (100 atoms): 830 to 1,494 s each on 16 vCPUs (AMD EPYC, Intel Xeon).", "r²SCAN+rVV10 force constants in VASP, 4 runs (100 atoms): 458 to 737 s each on 16 vCPUs (AMD EPYC).", "r²SCAN+rVV10 elastic constants in VASP, 6 runs (100 atoms): 710 to 1,076 s each on 16 vCPUs (AMD EPYC, Intel Xeon).", "HSE06 levels in VASP, 4 runs (100 atoms): 112 to 185 s each on 16 vCPUs (AMD EPYC, Intel Xeon).", "r²SCAN optical spectrum in VASP, 4 runs (100 atoms): 360 to 733 s each on 16 vCPUs (AMD EPYC, Intel Xeon)."]}